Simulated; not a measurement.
{"formula": "Na2ZnPt2O6", "space_group": "C2/m", "property": "lattice thermal conductivity", "of": {"temperature_K": 600}, "method": {"name": "the phonons' Boltzmann equation with three-phonon, four-phonon and isotope scattering, and wave-like tunnelling between branches, on forces from r²SCAN", "program": "The DFT code, phono3py 4.13 and FourPhonon 1.3, with our own scripts for the force constants", "known_error": "In our test of r²SCAN near 300 K on 7 crystals with such strongly damped phonons, it was typically a factor of 1.4 from the measured value, and mostly too low."}, "notes": ["The crystal is taken as perfectly ordered, and any mixing of its elements on one kind of site, as in a solid solution, would usually lower the conductivity, and greatly if their masses differ widely.", "The conductivity is a mean over directions, for the perfect lattice as it is at 0 K, whether or not that survives to this temperature.", "The force constants were fitted to the forces in 128 randomly displaced supercells, with Born charges found by perturbation theory with r²SCAN.", "The strongest bonds set the cubic forces' share, which says little of a loosely held atom.", "The carriers' medians are weighted by the heat that each mode carries, and that of the free path needn't be the product of the other two. These medians follow whichever modes still carry the heat, so more scattering can raise them.", "The carriers' speed along a direction is only its part that way, and the figures that name no direction are of the mean.", "Branches are counted from the lowest at each wavevector.", "The phonons' mesh has 810 wavevectors, and a listed mode's share of the heat is that of all its equivalent wavevectors together. The modes nearest Γ also stand for the longer waves that the mesh misses, so their shares, and those of the lowest frequencies, depend on the mesh. The four-phonon rates are sampled at random, so the lifetime and share of a mode that is scattered mostly that way can be far off.", "Tunnelling between branches is in the conductivity, and is left out of the shares of the heat and of the medians.", "An element's sites are numbered in the order in which the structure lists them.", "Wavevectors q are in the reciprocal axes of the conventional cell.", "The values leave out spin–orbit coupling.", "The remaining notes are on the crystal's structure and ground state.", "The gap of an oxide of Zn, Cd, In or tetravalent Sn in r²SCAN is often half the real one."], "caution": "Some of these results are doubtful; see the notes after them.", "values": {"conductivity_W_per_m_K": 3.8, "conductivity_by_axis_W_per_m_K": {"a": 5.4, "b": 4.8, "c": 1.6}, "principal_conductivities_W_per_m_K": [1.1, 4.8, 5.4], "isotopically_pure_conductivity_W_per_m_K": 3.8, "conductivity_in_100_nm_grains_W_per_m_K": 3.1, "conductivity_by_axis_within_one_100_nm_grain_W_per_m_K": {"a": 4.4, "b": 3.9, "c": 1.3}, "frequency_below_which_heat_is_carried_in_100_nm_grains_cm-1": {"50%": 81, "90%": 191}, "percent_of_heat_by_the_lowest_three_branches_in_100_nm_grains": 72, "lattice_thermal_diffusivity_mm2_per_s": 1.2, "isochoric_heat_capacity_MJ_per_m3_K": 3.22, "heat_carriers": {"median_free_path_nm": 12, "median_speed_km_per_s": 3.0, "median_lifetime_ps": 4.0, "percent_of_heat_capacity_that_carries_half_the_heat": 1.3}, "heat_carriers_along_the_best_direction": {"median_speed_km_per_s": 2.7, "median_lifetime_ps": 3.4, "percent_of_heat_capacity_that_carries_half_the_heat": 0.85}, "heat_carriers_along_the_worst_direction": {"median_speed_km_per_s": 1.7, "median_lifetime_ps": 7.0, "percent_of_heat_capacity_that_carries_half_the_heat": 0.31}, "frequency_below_which_heat_is_carried_cm-1": {"50%": 70, "90%": 176}, "percent_of_heat_by_frequency_cm-1": {"0 to 50": 30, "50 to 100": 42, "100 to 150": 14, "150 to 200": 7, "200 to 250": 2, "250 to 300": 0, "over 300": 5}, "percent_of_heat_by_branch": {"1": 18, "2": 28, "3": 31, "4": 4, "5": 2, "6": 4, "7 to 33": 13}, "modes_that_carry_the_most_heat": [{"branch": 3, "at": "q = (0, 1/5, 0)", "equivalent_wavevectors": 2, "frequency_cm-1": 39, "speed_km_per_s": 5.5, "lifetime_ps": 29, "percent_of_heat": 3.8}, {"branch": 3, "at": "q = (1/9, 0, 0)", "equivalent_wavevectors": 2, "frequency_cm-1": 39, "speed_km_per_s": 5.6, "lifetime_ps": 25, "percent_of_heat": 3.3}, {"branch": 2, "at": "q = (1/9, 0, −1/9)", "equivalent_wavevectors": 2, "frequency_cm-1": 23, "speed_km_per_s": 3.0, "lifetime_ps": 70, "percent_of_heat": 2.7}, {"branch": 3, "at": "q = (1/9, 1/5, 0)", "equivalent_wavevectors": 4, "frequency_cm-1": 57, "speed_km_per_s": 5.5, "lifetime_ps": 9.7, "percent_of_heat": 2.2}, {"branch": 3, "at": "q = (1/9, 1/5, −1/9)", "equivalent_wavevectors": 4, "frequency_cm-1": 57, "speed_km_per_s": 5.4, "lifetime_ps": 9.7, "percent_of_heat": 2.0}, {"branch": 2, "at": "q = (0, 1/5, 0)", "equivalent_wavevectors": 2, "frequency_cm-1": 23, "speed_km_per_s": 3.3, "lifetime_ps": 35, "percent_of_heat": 1.6}, {"branch": 2, "at": "q = (1/9, 1/5, 0)", "equivalent_wavevectors": 4, "frequency_cm-1": 32, "speed_km_per_s": 3.2, "lifetime_ps": 19, "percent_of_heat": 1.4}, {"branch": 3, "at": "q = (0, 1/5, 1/9)", "equivalent_wavevectors": 4, "frequency_cm-1": 44, "speed_km_per_s": 4.9, "lifetime_ps": 7.9, "percent_of_heat": 1.4}], "heat_capacity_weighted_anharmonic_linewidth_percent_of_frequency": 4.7, "cubic_forces_at_classical_thermal_displacements_percent_of_harmonic": 20, "four_phonon_percent_of_heat_carrying_phonons_scattering": 15, "tunnelling_percent_of_conductivity": 11}, "structure": {"cell": {"a": 5.308, "b": 9.346, "c": 5.592, "beta": 108}, "sites": [["Na", "4g", 0, 0.1626, 0], ["Zn", "2c", 0, 0, 0.5], ["Pt", "4h", 0, 0.3346, 0.5], ["O", "4i", 0.2743, 0, 0.308], ["O", "8j", 0.2336, 0.1754, 0.6949]], "relaxed_in": "r²SCAN", "starting_structure": "a calculated one from the Alexandria database"}, "ground_state": {"method": "r²SCAN", "program": "dft", "energy_above_hull_meV_per_atom": 0, "magnetic_order": "none"}, "notes_on_the_results": {"notes": ["The direction of the lowest principal value lies along the normal to a and b.", "The conductivity would be 20% higher without four-phonon scattering, and 1% lower in the relaxation-time approximation.", "Our own correction for the longest sound waves, which phono3py's mesh samples poorly, gives 10% of the conductivity.", "The grains' walls are taken to scatter every phonon. The conductivity in grains includes 0.42 W/(m K) of tunnelling, which was calculated again with the walls' scattering added to the modes' widths. The values by axis within one grain include tunnelling.", "Tunnelling isn't calculated again for the mean values without four-phonon scattering and with one isotope of each element, but is held at 0.42 W/(m K).", "By the fitted force constants, the lowest optical mode at Γ is 112 cm⁻¹, with 69% of its kinetic energy on Zn, 19% on Na and 12% on Pt; and the lowest mode of the waves that double the cell, at q = (0, 0, 1/2), is 44 cm⁻¹, moving the atoms mostly along a, with 69% of its kinetic energy on Pt, 16% on O (10% on O2) and 15% on Zn. A mode can be low because its atoms are heavy, so these shares needn't show which atom is held most loosely.", "At 600 K its phonons are strongly damped. Heat then also shifts their frequencies, which is left out, and can change the value by a third or more.", "A separate calculation of its harmonic spectrum, by frozen waves, found no imaginary mode at its own wavevectors."]}, "run_times": {"this_property": ["Drawing of randomly displaced supercells: 2 s on 4 vCPUs (AMD EPYC).", "r²SCAN single point, 30 runs: from 5 s (55 atoms, 2×2×2 k-mesh) to 29 s (55 atoms, 9 k-points) on 16 vCPUs, summing to 6.2 min.", "r²SCAN single point, 102 runs: from 11 s (33 atoms, 6 k-points) to 70 s (44 atoms, 12 k-points) on 4 vCPUs (Intel Xeon), summing to 53 min.", "r²SCAN DFPT permittivity and Born charges with their ground state (11 atoms, 5×5×5 k-mesh, further k-points of its own for the field's response): 8 s on 16 vCPUs (AMD EPYC).", "phono3py and FourPhonon, phonon Boltzmann transport with three-phonon scattering and randomly sampled four-phonon processes, after a fit of force constants to given forces (11 atoms, 810 three-phonon q-points): 4.5 min on 16 vCPUs (AMD EPYC).", "Together these used 6.4 vCPU-hours."]}}